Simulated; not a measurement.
{"material": "amorphous Si oxynitride with 37% N", "nominal_atomic_percent": {"N": 23.23, "O": 39.56, "Si": 37.21}, "how_its_cells_were_made": "The learned potential PET-MAD-S 1.6 cooled 6 melts of about 100 atoms (starting temperature 3900 to 4300 K) at 85 to 94 K/ps, with its pressure corrected to DFT's, to 45% of their starting temperature, and then to 300 K in a few ps. VASP, in r²SCAN+rVV10 without spin, then relaxed each glass's atoms and volume at 0 K. Springs kept the hot anions from pairing. So fast a quench leaves more disorder than a real glass has, and the composition may really crystallise or unmix.", "cell": "Number 3 of 6. One cell's values scatter about the glass's.", "atoms_in_the_cell": {"N": 24, "O": 40, "Si": 38}, "structure": {"method": "A learned potential's quench, last relaxed in r²SCAN+rVV10 by our DFT code.", "cubic_cell_side_angstrom": 10.908, "positions_angstrom": {"N": [[0.49, 5.89, 3.68], [8.57, 8.52, 7.51], [1.86, 5.2, 5.87], [6.87, 4.0, 5.8], [10.52, 6.81, 1.21], [8.37, 5.37, 1.01], [7.49, 2.97, 0.14], [3.85, 8.91, 8.92], [5.27, 1.83, 6.29], [1.83, 1.71, 6.61], [3.72, 6.96, 10.5], [9.19, 6.7, 9.58], [7.36, 0.26, 7.57], [3.56, 9.52, 3.34], [5.8, 9.23, 0.71], [1.27, 10.48, 4.93], [10.5, 8.56, 3.39], [3.87, 9.66, 5.87], [3.47, 1.36, 4.47], [10.27, 1.01, 6.59], [3.36, 9.54, 0.79], [7.83, 1.41, 5.04], [8.05, 7.53, 2.78], [3.02, 6.56, 7.55]], "O": [[1.2, 10.17, 2.28], [8.85, 9.08, 0.93], [8.37, 2.51, 7.48], [1.67, 4.82, 1.47], [7.55, 0.34, 0.21], [8.18, 9.11, 5.08], [1.19, 10.14, 7.74], [1.3, 2.04, 1.4], [10.79, 3.48, 5.33], [5.8, 2.21, 9.0], [1.09, 10.8, 10.4], [7.57, 9.13, 9.59], [5.84, 8.48, 4.02], [9.91, 1.42, 0.29], [8.89, 5.05, 6.66], [1.43, 8.12, 9.36], [5.93, 8.92, 7.32], [7.15, 4.42, 8.63], [2.03, 7.49, 2.17], [4.93, 0.68, 2.17], [7.35, 6.76, 5.58], [9.92, 7.15, 5.64], [8.54, 5.12, 3.85], [1.44, 7.84, 5.36], [3.58, 3.63, 6.9], [3.63, 2.94, 2.12], [10.14, 9.42, 9.39], [3.84, 7.06, 4.93], [1.95, 4.58, 8.83], [6.41, 5.05, 2.35], [5.72, 2.62, 3.71], [1.06, 2.37, 9.82], [9.93, 0.29, 3.62], [10.6, 4.57, 10.38], [1.68, 3.47, 3.63], [10.79, 3.49, 7.87], [5.7, 4.52, 10.7], [7.49, 10.31, 3.03], [8.26, 1.78, 2.34], [4.65, 0.2, 8.12]], "Si": [[0.89, 0.21, 6.5], [6.49, 3.44, 9.74], [8.52, 7.82, 6.01], [0.93, 4.51, 4.62], [9.55, 8.02, 1.99], [7.83, 3.99, 7.27], [2.98, 10.62, 4.67], [2.05, 3.33, 2.07], [9.67, 5.85, 10.89], [1.0, 6.2, 2.05], [4.4, 1.91, 3.11], [2.96, 7.43, 9.08], [0.13, 7.35, 4.5], [4.45, 9.61, 7.54], [7.85, 5.85, 2.56], [6.92, 4.45, 0.89], [0.6, 3.81, 9.29], [3.5, 2.17, 6.12], [9.13, 8.19, 9.09], [4.31, 8.51, 10.61], [0.24, 2.55, 6.62], [5.85, 1.19, 7.75], [2.62, 4.87, 7.39], [8.56, 1.14, 6.62], [2.37, 9.05, 2.05], [4.37, 8.54, 4.62], [7.38, 8.81, 3.7], [0.61, 1.36, 0.06], [0.83, 9.62, 9.27], [8.36, 1.65, 0.72], [0.23, 10.15, 3.6], [8.36, 0.73, 3.55], [2.54, 6.78, 5.91], [7.92, 5.25, 5.33], [6.41, 2.49, 5.17], [7.28, 9.52, 7.92], [7.43, 9.65, 0.28], [4.67, 10.08, 1.72]]}}, "density": {"method": "The volume that VASP's r²SCAN+rVV10 gave after the learned potential's quench.", "known_error": "It was 4% from the measured density (root mean square) in 45 oxide glasses and dense films.", "g_per_cm3": 2.61}, "thermal_conductivity": {"method": "Calculated by the harmonic theory of Allen and Feldman, in r²SCAN+rVV10 without spin, by our plane-wave PAW DFT code. That relaxed the cell's atoms again at its volume, to 0.003 eV/Å, and found its force constants by perturbation theory, at 500 eV and Γ. They were interpolated to 4×4×4 wavevectors, with the long-ranged forces of the Born charges. A mode's diffusivity sums its couplings to the others by the heat flux, and we gave that sum's delta function a Gaussian's standard deviation of 1.6 meV, which is four spacings of the lower half of the modes. The modes have Bose–Einstein statistics, and the structure is frozen at every temperature. Anharmonicity, the long free paths of sound waves, any electrons' heat and a film's interfaces are left out.", "known_error": "It usually reads low, and it failed its check on films. For about 55 bulk oxide glasses at room temperature, it gave a median 0.8 of the measured value, and 0.65 to 1.1 for eight in ten. About a quarter of those were measured as diffusivities, which we multiplied by our own heat capacities. For 19 oxide and nitride films the median was 0.8 too, but that range was 0.5 to 1.6, and it predicted the changes between one laboratory's films no better than assuming none. In–Zn and In–Ga–Zn oxides read 0.45 to 0.75, and no oxide of Hf or Zr could be checked. Other temperatures are nearly unchecked, and the cold values can be much lower still, as Si₃N₄'s was at 100 K.", "at_300_k_w_per_m_k": 1.06, "along_x_y_and_z_at_300_k_w_per_m_k": [0.975, 1.05, 1.17], "by_temperature_w_per_m_k": {"100 K": 0.445, "150 K": 0.671, "200 K": 0.839, "250 K": 0.966, "300 K": 1.06, "400 K": 1.2, "500 K": 1.28, "600 K": 1.33}}, "dielectric_response": {"method": "Perturbation theory in r²SCAN+rVV10 by our DFT code, on a shifted 2×2×2 mesh, with the ions' part from the harmonic modes at Γ. One soft mode can dominate that part in a cell.", "known_error": "These weren't themselves checked against measurements. In 356 oxide cells both constants were a median 2% above those of a method in VASP, whose static constant erred by about 25% against measured oxides. That one was 1.6 to 1.8 times too high for five of nine films with much La or Zr, and only 0.4 to 0.6 of the four highest measured constants, those of Nb₂O₅, SrTa₂O₆, LaLuO₃ and a bismuth borate.", "electronic_dielectric_constant": 2.85, "static_dielectric_constant": 5.43, "mean_born_charges_e": {"N": -2.11, "O": -1.77, "Si": 3.19}}, "run_times": ["r²SCAN+rVV10 relaxation, perturbation theory with a field and Allen–Feldman sums in our DFT code (102 atoms): 333 s on 16 vCPUs (AMD EPYC)."]}